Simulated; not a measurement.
{"material": "amorphous Bi₅₈Nb₄₂ oxide", "nominal_atomic_percent": {"Bi": 19.86, "Nb": 14.38, "O": 65.75}, "how_its_cells_were_made": "The learned potential PET-MAD-S 1.6 cooled 6 melts of about 99 atoms (starting temperature 3700 to 4300 K) at 81 to 94 K/ps, with its pressure corrected to DFT's, to 45% of their starting temperature, and then to 300 K in a few ps. VASP, in r²SCAN+rVV10 without spin, then relaxed each glass's atoms and volume at 0 K. Springs kept the hot anions from pairing. So fast a quench leaves more disorder than a real glass has, and the composition may really crystallise or unmix.", "cell": "Number 5 of 6. One cell's values scatter about the glass's.", "atoms_in_the_cell": {"Bi": 20, "Nb": 14, "O": 65}, "structure": {"method": "A learned potential's quench, last relaxed in r²SCAN+rVV10 by our DFT code.", "cubic_cell_side_angstrom": 11.678, "positions_angstrom": {"Bi": [[7.5, 9.82, 1.37], [4.81, 9.0, 5.29], [5.91, 1.41, 2.78], [10.35, 9.5, 10.04], [5.67, 8.0, 9.15], [11.17, 10.41, 3.32], [7.93, 1.88, 11.31], [0.89, 4.57, 2.62], [8.52, 7.28, 4.55], [11.27, 3.16, 11.1], [11.3, 5.95, 8.02], [8.48, 3.48, 8.15], [2.76, 3.92, 6.16], [11.16, 9.67, 6.58], [2.0, 1.42, 2.29], [5.21, 11.46, 10.8], [8.05, 4.46, 2.13], [10.1, 1.74, 2.62], [5.65, 0.93, 6.52], [4.33, 4.68, 0.83]], "Nb": [[1.44, 7.29, 0.12], [8.99, 6.47, 10.46], [0.04, 1.56, 7.95], [10.05, 7.41, 1.63], [2.86, 5.42, 9.47], [4.76, 2.81, 9.42], [4.51, 8.5, 1.58], [2.28, 9.73, 10.29], [2.53, 8.13, 7.67], [2.03, 7.66, 3.92], [2.4, 0.54, 5.86], [8.02, 10.57, 4.89], [8.47, 11.4, 8.01], [4.98, 5.43, 3.85]], "O": [[2.45, 5.71, 11.58], [3.99, 7.08, 4.37], [1.13, 2.99, 0.98], [0.63, 8.84, 4.24], [10.52, 6.53, 3.09], [10.73, 9.19, 1.71], [9.24, 11.51, 5.86], [7.59, 3.84, 0.22], [2.58, 8.73, 5.89], [4.72, 7.97, 7.17], [0.5, 1.79, 9.74], [10.44, 7.44, 9.36], [8.34, 7.91, 2.52], [0.27, 0.36, 1.91], [0.99, 4.89, 9.2], [7.8, 1.51, 7.6], [5.74, 4.09, 2.59], [4.51, 6.37, 9.75], [3.73, 4.0, 8.1], [1.47, 6.05, 4.52], [0.56, 7.8, 7.27], [1.76, 2.1, 7.12], [1.9, 7.35, 9.78], [8.87, 6.04, 0.65], [6.46, 0.1, 4.42], [7.42, 6.53, 9.59], [11.33, 6.67, 0.26], [4.87, 6.67, 1.71], [4.69, 1.16, 8.55], [7.92, 11.09, 9.72], [5.54, 9.26, 0.04], [8.57, 10.88, 3.08], [2.66, 6.28, 7.6], [9.8, 5.04, 9.52], [1.38, 9.84, 8.63], [3.04, 8.58, 0.18], [3.71, 9.11, 9.13], [1.64, 7.24, 2.05], [0.68, 0.03, 6.66], [3.21, 4.64, 2.63], [1.04, 2.74, 3.68], [9.07, 8.35, 11.29], [10.21, 3.77, 2.23], [3.57, 2.02, 5.4], [6.9, 10.82, 6.86], [4.72, 4.45, 5.35], [3.37, 3.79, 10.45], [6.45, 3.44, 9.19], [5.93, 9.24, 2.63], [3.31, 9.09, 2.9], [3.93, 11.18, 6.36], [3.06, 11.27, 10.98], [7.15, 8.81, 5.18], [9.4, 9.54, 7.91], [9.91, 1.64, 0.5], [9.23, 2.5, 9.79], [6.61, 6.16, 4.15], [7.84, 2.17, 2.51], [5.04, 1.94, 11.14], [1.93, 0.04, 4.18], [10.68, 2.95, 7.4], [0.67, 9.13, 11.2], [6.17, 0.03, 1.17], [9.64, 9.17, 4.86], [10.32, 0.27, 8.3]]}}, "density": {"method": "The volume that VASP's r²SCAN+rVV10 gave after the learned potential's quench.", "known_error": "It was 4% from the measured density (root mean square) in 45 oxide glasses and dense films.", "g_per_cm3": 6.8}, "thermal_conductivity": {"method": "Calculated by the harmonic theory of Allen and Feldman, in r²SCAN+rVV10 without spin, by our plane-wave PAW DFT code. That relaxed the cell's atoms again at its volume, to 0.003 eV/Å, and found its force constants by perturbation theory, at 500 eV and Γ. They were interpolated to 4×4×4 wavevectors, with the long-ranged forces of the Born charges. A mode's diffusivity sums its couplings to the others by the heat flux, and we gave that sum's delta function a Gaussian's standard deviation of 0.92 meV, which is four spacings of the lower half of the modes. The modes have Bose–Einstein statistics, and the structure is frozen at every temperature. Anharmonicity, the long free paths of sound waves, any electrons' heat and a film's interfaces are left out.", "known_error": "It usually reads low, and it failed its check on films. For about 55 bulk oxide glasses at room temperature, it gave a median 0.8 of the measured value, and 0.65 to 1.1 for eight in ten. About a quarter of those were measured as diffusivities, which we multiplied by our own heat capacities. For 19 oxide and nitride films the median was 0.8 too, but that range was 0.5 to 1.6, and it predicted the changes between one laboratory's films no better than assuming none. In–Zn and In–Ga–Zn oxides read 0.45 to 0.75, and no oxide of Hf or Zr could be checked. Other temperatures are nearly unchecked, and the cold values can be much lower still, as Si₃N₄'s was at 100 K.", "at_300_k_w_per_m_k": 0.545, "along_x_y_and_z_at_300_k_w_per_m_k": [0.608, 0.512, 0.516], "by_temperature_w_per_m_k": {"100 K": 0.289, "150 K": 0.386, "200 K": 0.457, "250 K": 0.508, "300 K": 0.545, "400 K": 0.591, "500 K": 0.617, "600 K": 0.632}}, "dielectric_response": {"method": "Perturbation theory in r²SCAN+rVV10 by our DFT code, on a shifted 2×2×2 mesh, with the ions' part from the harmonic modes at Γ. One soft mode can dominate that part in a cell.", "known_error": "These weren't themselves checked against measurements. In 356 oxide cells both constants were a median 2% above those of a method in VASP, whose static constant erred by about 25% against measured oxides. That one was 1.6 to 1.8 times too high for five of nine films with much La or Zr, and only 0.4 to 0.6 of the four highest measured constants, those of Nb₂O₅, SrTa₂O₆, LaLuO₃ and a bismuth borate.", "electronic_dielectric_constant": 4.9, "static_dielectric_constant": 32.1, "mean_born_charges_e": {"Bi": 4.21, "Nb": 5.72, "O": -2.53}}, "run_times": ["r²SCAN+rVV10 relaxation, perturbation theory with a field and Allen–Feldman sums in our DFT code (99 atoms): 877 s on 16 vCPUs (AMD EPYC)."]}